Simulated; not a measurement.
{"formula": "SrZnAsO", "space_group": "P-3m1", "property": "band gap's change with temperature", "method": {"name": "the non-adiabatic theory of Allen, Heine and Cardona, with r²SCAN's electrons and harmonic phonons from displaced atoms in a supercell, and a learned potential's thermal expansion", "program": "VASP 6.6.1, with our DFT code for the Born charges, the electronic permittivity and the expansion's effect on the gap; UPET 0.3.1 for the learned potentials; phonopy 4.13.0 to test the phonons; and our own scripts for the force constants, the longest polar waves, Fröhlich's estimate and the expansion", "known_error": "In our tests on tetrahedral group IV, III–V and II–VI semiconductors, 12 slopes near 300 K were typically 12% off measurement, mostly too gentle, and 15 zero-point shifts 40% off (most against the values in Miglio et al., arXiv:2011.12765), mostly too large in size, but other crystals may err far more: in LiH the method missed nearly all of the gap's measured fall from 0 to 300 K."}, "notes": ["Each shift, and each change of the cell, is from the static crystal, whose atoms are at rest. A band edge's shift is positive upward in energy. The edges' wave vectors are the ground state's, and a real or warm crystal may order its valleys otherwise. Excitons, spin–orbit coupling and the phonons' anharmonicity are left out.", "The thermal expansion is by the quasi-harmonic approximation to first order, in the learned potential PET-OMAD, on a structure that the potential relaxed and DFT didn't. Its strains are put on the cell that is given, and DFT gives their effect on the gap.", "Such potentials' expansions are typically 10 to 20% off measurement, and sometimes far more, and they often err on which axis expands more.", "The phonons were calculated in one supercell, of 72 atoms and with one wave vector for its electrons, and interpolated to a mesh of 20×20×8, with a correction for longer polar waves.", "Fröhlich's binding, αħω, is what the field of the polar phonons alone would give a carrier at its band edge, and is only for comparison. Its mass is the square of the mean of √m over directions and over the edge's bands, a polar phonon's energy from the edge.", "The gap at 300 K is the ground state's gap plus the shift, so it has that gap's error.", "The remaining notes are on the crystal's structure and ground state.", "The gap of an oxide of Zn, Cd, In or tetravalent Sn in r²SCAN is often half the real one."], "caution": "Some of these results are doubtful; see the notes after them.", "structure": {"cell": {"a": 4.259, "c": 10.001}, "sites": [["Sr", "2d", "1/3", "2/3", 0.1316], ["Zn", "2d", "1/3", "2/3", 0.6728], ["As", "2c", 0, 0, 0.3779], ["O", "2d", "1/3", "2/3", 0.8837]], "relaxed_in": "r²SCAN", "starting_structure": "a calculated one from the Alexandria database"}, "values": {"slope_at_300_K_meV_per_K": -0.18, "zero_point_shift_meV": -93, "shift_at_300_K_meV": -120, "change_from_0_to_300_K_meV": -27, "band_gap_at_300_K_in_r²SCAN_eV": 0.2, "by_vibrations_at_a_fixed_lattice": {"slope_at_300_K_meV_per_K": -0.13, "zero_point_shift_meV": -86, "shift_at_300_K_meV": -104}, "by_thermal_expansion": {"slope_at_300_K_meV_per_K": -0.05, "zero_point_shift_meV": -6, "shift_at_300_K_meV": -16}, "valence_edge_at_a_fixed_lattice": {"at": "Γ", "slope_at_300_K_meV_per_K": 0.04, "zero_point_shift_meV": 50, "shift_at_300_K_meV": 50}, "conduction_edge_at_a_fixed_lattice": {"at": "Γ", "slope_at_300_K_meV_per_K": -0.09, "zero_point_shift_meV": -36, "shift_at_300_K_meV": -54}, "frohlich_coupling": {"hole": 0.94, "electron": 0.53}, "frohlich_binding_meV": {"hole": 44, "electron": 25}, "frohlich_mass_m_e": {"hole": 0.61, "electron": 0.2}, "mean_electronic_permittivity": 7.0, "mean_static_permittivity": 12.2, "mean_polar_phonon_meV": 45, "mean_phonon_meV": 25, "rms_displacement_along_one_axis_pm": {"O": {"0 K": 5.9, "300 K": 9.6}, "Zn": {"0 K": 4.5, "300 K": 10.0}, "As": {"0 K": 4.1, "300 K": 9.0}, "Sr": {"0 K": 4.0, "300 K": 9.2}}, "volume_change_in_a_learned_potential_percent": {"0 K": 0.67, "300 K": 1.51}, "axes_change_at_300_K_in_a_learned_potential_percent": {"a": 0.54, "c": 0.42}}, "ground_state": {"method": "r²SCAN", "program": "our DFT code", "energy_above_hull_meV_per_atom": 23, "band_gap_eV": 0.32, "magnetic_order": "none"}, "notes_on_the_results": {"notes": ["A second learned potential, PET-MAD, gives its own expansion, likewise of a structure that it relaxed, which moves the gap by −3 meV at 0 K and −6 meV at 300 K, with a slope of −0.021 meV/K.", "Halving that mesh moves the shifts at 0 and 300 K by 27 and 9 meV, and the slope by 0.09 meV/K, so they are rough.", "The gap is narrower than any on which the supercell's one wave vector has been tested, so that may screen the vibrations wrongly.", "In VASP's runs for the vibrations, the gap between the wave vectors of the ground state's edges is 0.31 eV before any shift."]}, "run_times": {"this_property": ["Our DFT code, r²SCAN single point, 8 runs (8 atoms, 243 k-points): 9 to 10 s each on 4 vCPUs (Intel Xeon), summing to 74 s.", "Our DFT code, r²SCAN DFPT permittivity and Born charges with their ground state (8 atoms, 243 k-points, further k-points of its own for the field's response): 57 s on 16 vCPUs (AMD EPYC).", "The learned potential PET-OMAD, relaxation, and quasi-harmonic phonons in supercells (8-atom unit cell): 97 s on 4 vCPUs (Intel Xeon).", "Our DFT code, r²SCAN single point with band energies, 9 runs (8 atoms, 144 k-points): from 8 s (bands at 33 k-points) to 18 s (bands at 3 k-points) on 4 vCPUs (Intel Xeon), summing to 2.3 min.", "The learned potential PET-MAD, relaxation, and quasi-harmonic phonons in supercells (8-atom unit cell): 2.7 min on 4 vCPUs (Intel Xeon)."]}}